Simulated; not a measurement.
{"formula": "HfPd2Au", "space_group": "P4/mmm", "property": "electric field gradients and quadrupole couplings", "method": {"name": "r²SCAN", "program": "our DFT code", "known_error": "These runs use's own PAW data, which differ from the ground state's."}, "notes": ["The gradients are for atoms at rest. Vzz is the tensor's principal value of largest size. A coupling is the size of eQVzz/h, for the isotope's tabulated quadrupole moment Q (Stone, IAEA, INDC(NDS)-0833, 2021).", "Spin–orbit coupling is left out, which can move the gradients at and beside Hf and Au. In our tests it moved some heavy elements' by next to nothing, and Bi's in Bi₂Se₃ by over half."], "caution": "Some of these results are doubtful; see the notes after them.", "structure": {"cell": {"a": 3.446, "c": 5.709}, "sites": [["Hf", "1a", 0, 0, 0], ["Pd", "2h", 0.5, 0.5, 0.2471], ["Au", "1b", 0, 0, 0.5]], "relaxed_in": "r²SCAN", "starting_structure": "a calculated one from the Alexandria database"}, "values": {"sites": {"Hf": {"Vzz_1e21_V_per_m2": 11.1, "asymmetry": 0.0, "isotope": "177Hf", "quadrupole_coupling_size_MHz": 904, "highest_NQR_line_MHz": 194}, "Pd": {"Vzz_1e21_V_per_m2": -6.2, "asymmetry": 0.0, "isotope": "105Pd", "quadrupole_coupling_size_MHz": 99.0, "highest_NQR_line_MHz": 29.7}, "Au": {"Vzz_1e21_V_per_m2": 22.6, "asymmetry": 0.0, "Vzz_axis": "along c (towards a neighbouring Hf)", "isotope": "197Au", "quadrupole_coupling_size_MHz": 298, "highest_NQR_line_MHz": 149}}}, "ground_state": {"method": "r²SCAN", "program": "our DFT code", "energy_above_hull_meV_per_atom": 88, "magnetic_order": "none"}, "notes_on_the_results": {"notes": ["By Löwdin's projections in our DFT code, Au's d orbitals hold 9.68 electrons, and dxy + dx²−y² − (dxz + dyz)/2 − dz² is +0.12, with z along the axis of Vzz. These counts move charge from anions to cations, so they compare only between sites with like neighbours, and to about 0.03 electron. A positive imbalance makes Vzz more positive, but uneven p orbitals, which aren't counted, often outweigh it.", "The gradient at Pd is what is left of large parts that cancel. In our repeats of gradients over 0.3 × 10²¹ V/m² that passed our other checks, our DFT code's and VASP's sizes differed by over a quarter at 3 of 36 sites of Pd.", "The gradient at Au is less sure than the known error says. Those of linear gold(I) were 11 to 38% too small, and those of square-planar gold(III) up to 1.9 mm/s off, most of all where the measured one is near zero.", "At Hf and Pd, a coarser mesh of k-points may change the gradient by up to a quarter, or by 0.04 × 10²¹ V/m² where it is small."]}, "run_times": {"this_property": ["Our DFT code, r²SCAN single point with electric field gradients (4 atoms, 14,336 k-points): 2.7 min on 4 vCPUs (Intel Xeon).", "Our DFT code, r²SCAN single point with electric field gradients on a coarser k-mesh as a check (4 atoms, 5,780 k-points): 91 s on 4 vCPUs (Intel Xeon).", "Our DFT code, r²SCAN single point (4 atoms, 3,072 k-points): 44 s on 4 vCPUs (Intel Xeon).", "Together these used 20 vCPU-minutes."]}}